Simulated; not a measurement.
{"formula": "CeRhIn", "space_group": "P-62m", "property": "plasma frequency and Fermi velocity", "method": {"name": "r²SCAN", "program": "The DFT code and BoltzTraP2 26.3.1", "known_error": "In our tests on 28 metals, its plasma frequencies missed the measured ones by 13% in the median and were mostly too high, most of all in the magnets Fe and FeSn, at 1.7 and 2.6 times the measured."}, "notes": ["BoltzTraP2 interpolated the bands from 561 irreducible k-points. The sums over the Fermi surface are at 300 K, without spin–orbit coupling. The plasma frequency is Drude's, unscreened. All electrons are taken to have one mean free path λ, which isn't calculated. Correlations that make electrons heavier are left out.", "These are the figures of the magnetic order that is given, and can change much with that order.", "Where Ce's 4f states lie at the Fermi level, their correlation can make the real velocity and plasma frequency far lower.", "The remaining notes are on the crystal's structure and ground state.", "A real form can lie above another if it is made at high pressure or temperature. DFT can also misrank two forms, as r²SCAN puts rutile above anatase, and hcp Co above bcc.", "r²SCAN leaves the 4f electron of trivalent Ce at the Fermi level, which can make an insulator a metal. A partly filled 4f shell has several states in r²SCAN, and a calculation can end in one that is up to 0.1 eV per atom above the lowest.", "r²SCAN can give a metal moments that are too large, or that the real one lacks, and can choose the wrong order."], "caution": "The crystal's structure or ground state is in some doubt; see the notes after the results.", "structure": {"cell": {"a": 7.59, "c": 4.025}, "sites": [["Ce", "3f", 0.4135, 0, 0], ["Rh", "1a", 0, 0, 0], ["Rh", "2d", "1/3", "2/3", 0.5], ["In", "3g", 0.7523, 0, 0.5]], "relaxed_in": "r²SCAN", "starting_structure": "a calculated one from the Materials Project"}, "values": {"plasma_frequency_eV": 2.48, "rms_fermi_velocity_1e5_m_per_s": 1.86, "resistivity_times_mean_free_path_1e-16_ohm_m2": 21.0, "lowest_plasma_frequency_eV": 2.21, "highest_plasma_frequency_eV": 2.96, "resistivity_times_mean_free_path_along_best_axis_1e-16_ohm_m2": 14.9, "resistivity_times_mean_free_path_along_worst_axis_1e-16_ohm_m2": 26.4, "spin_polarisation_of_current_percent": -47}, "ground_state": {"method": "r²SCAN", "program": "dft", "energy_above_hull_meV_per_atom": 34, "magnetic_order": "ferromagnetic", "kind_of_order_is_decided_in_this_method": false}, "notes_on_the_results": {"notes": ["The plasma frequency is 2.21 eV in the ab plane and 2.96 along c, with a root mean square of 2.48.", "The resistivity times λ is 26.4 × 10⁻¹⁶ Ω m² in the ab plane and 14.9 along c, with a harmonic mean of 21.0.", "The mean plasma frequency is 1.28 eV for the majority spin and 2.13 eV for the minority spin, which add in squares. In these sums the two spins have 1.18 and 0.35 states per eV and atom, with root-mean-square velocities of 1.09 and 3.32 × 10⁵ m/s. With one relaxation time, the current's spin polarisation is 47%, in favour of the minority spin.", "The remaining notes are on the crystal's structure and ground state.", "The crystal lies 34 meV per atom above another structure of this formula, one built by analogy with a form of LuRhIn, in space group Pnma.", "The magnetic order is undecided, since the lowest states are too close to rank with confidence."]}, "run_times": {"this_property": ["r²SCAN single point with band energies, 7 runs (9 atoms, 576 k-points, spin-polarised): from 1.8 min (bands at 49 k-points) to 3.5 min (bands at 561 k-points) on 16 vCPUs (AMD EPYC), summing to 18 min.", "BoltzTraP2, band interpolation and Boltzmann transport, 4 runs (9 atoms, 17 bands): from 5 s (49 irreducible k-points) to 8 s (561 irreducible k-points) on 4 vCPUs (Intel Xeon), summing to 24 s.", "Together these used 4.7 vCPU-hours."]}}